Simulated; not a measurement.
{"formula": "Mg3FeSi2O8", "space_group": "Pmc2_1", "property": "band gap", "method": {"name": "HSE06, without phonons or spin–orbit coupling", "program": "dft", "known_error": "In our tests on 44 magnetic insulators of 3d metals, HSE06 missed the measured gap, mostly an edge of absorption, by 0.7 eV on average, and was usually too wide."}, "notes": ["Whether the gap is direct is judged in the zone of the magnetic cell, which is twice as large as the crystal's primitive cell and folds its bands.", "Excitations within a partly filled d shell can absorb light far below this gap.", "The remaining notes are on the crystal's structure and ground state.", "r²SCAN+U can choose the wrong magnetic order, or give one to a crystal that really has none."], "values": {"band_gap_eV": 3.73, "gap_type": "direct", "least_direct_gap_eV": 3.73, "sizes_of_the_largest_moments_within_atomic_spheres_μB": {"Fe": 3.47}}, "structure": {"cell": {"a": 6.029, "b": 4.757, "c": 10.269}, "sites": [["Mg", "2a", 0, 0.2418, 0], ["Mg", "4c", 0.2502, 0.2518, 0.2773], ["Fe", "2b", 0.5, 0.2691, 0.5557], ["Si", "2a", 0, 0.3212, 0.6846], ["Si", "2b", 0.5, 0.1717, 0.8714], ["O", "2a", 0, 0.018, 0.1858], ["O", "2a", 0, 0.4712, 0.8301], ["O", "2b", 0.5, 0.0195, 0.7263], ["O", "2b", 0.5, 0.4892, 0.3633], ["O", "4c", 0.2129, 0.4726, 0.6142], ["O", "4c", 0.2803, 0.0289, 0.9387]], "relaxed_in": "r²SCAN+U (U = 2.5 eV on Fe)", "starting_structure": "a calculated one from the Materials Project"}, "ground_state": {"method": "r²SCAN+U", "program": "dft", "energy_above_hull_meV_per_atom": 1, "band_gap_eV": 3.21, "magnetic_order": "antiferromagnetic"}, "run_times": {"this_property": ["HSE06 single point with band energies (56 atoms, 8 k-points, bands at 3 k-points, spin-polarised): 2.0 min on 32 vCPUs (AMD EPYC)."]}}